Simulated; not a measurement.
{"formula": "La4Zn3O9", "space_group": "Pnma", "property": "spin–orbit splittings at the band edges", "method": {"name": "r²SCAN with spin–orbit coupling", "program": "dft", "known_error": "In our tests on 11 semiconductors with no atom heavier than tellurium, r²SCAN's split-off energies were typically 5% under the measured ones (in Carrier and Wei, arXiv:cond-mat/0403409), while its gaps are usually too narrow, and its spin splittings have had only one test against measurement (Sakano et al., arXiv:1205.3005)."}, "notes": ["The bands, and so the gap, were made self-consistent with spin–orbit coupling, with no atom moved.", "The crystal has an inversion, which with time reversal keeps every level twofold, so no band's spins are split.", "The remaining notes are on the crystal's structure and ground state.", "The gap of an oxide of Zn, Cd, In or tetravalent Sn in r²SCAN is often half the real one."], "structure": {"cell": {"a": 5.508, "b": 28.379, "c": 5.695}, "sites": [["La", "8d", 0.2329, 0.1729, 0.0165], ["La", "8d", 0.2552, 0.0497, 0.9864], ["Zn", "4c", 0.2088, 0.25, 0.5556], ["Zn", "8d", 0.2476, 0.1101, 0.501], ["O", "4c", 0.3462, 0.25, 0.884], ["O", "8d", 0.0165, 0.6192, 0.2655], ["O", "8d", -0.0059, 0.6026, 0.7594], ["O", "8d", 0.2119, 0.6898, 0.9209], ["O", "8d", 0.2586, 0.5303, 0.0702]], "relaxed_in": "r²SCAN", "starting_structure": "a calculated one from the Materials Project"}, "values": {"r²SCAN_gap_without_the_coupling_eV": 2.27, "r²SCAN_gap_with_the_coupling_eV": 2.27, "valence_top_at": "Γ", "conduction_bottom_at": "Γ", "valence_spin_splitting_meV": 0, "valence_spin_splitting_coefficient_α_eV_Å": 0, "conduction_spin_splitting_meV": 0, "conduction_spin_splitting_coefficient_α_eV_Å": 0}, "ground_state": {"method": "r²SCAN", "program": "dft", "energy_above_hull_meV_per_atom": 55, "magnetic_order": "none"}, "notes_on_the_results": {"notes": ["Without the coupling, neither edge is a threefold level that lies clear of the other bands, so no split-off energy is given."]}, "run_times": {"this_property": ["r²SCAN+SOC single point with band energies (64 atoms, 18 k-points, with a search for the band edges over many further k-points): 3.0 min on 16 vCPUs (Intel Xeon)."]}}